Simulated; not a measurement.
{"formula": "OsTc2O8", "space_group": "P-3m1", "property": "Mössbauer parameters", "of": {"nucleus": "189Os"}, "method": {"name": "r²SCAN+rVV10", "program": "dft", "known_error": "These runs use's own PAW data, which differ from the ground state's."}, "notes": ["The parameters are for atoms at rest. Velocities are for the γ ray of 36.2 keV. The coupling is eQVzz, for the ground level's tabulated quadrupole moment Q of +860 mb (Stone, IAEA, INDC(NDS)-0833, 2021).", "The isomer shift is against a source of ¹⁸⁹Ir, from the density at the nucleus by a straight line that is fitted to the measured shifts of 5 sites. So few sites, none of them in an alloy, make the known error itself unsure, and three of them are complex ions, which we calculated in salts of our own choice. We haven't compared this nucleus's calculated couplings with measured ones.", "Spin–orbit coupling is left out, which can move the gradients at and beside Os. In our tests it moved some heavy elements' by next to nothing, and Bi's in Bi₂Se₃ by over half."], "caution": "The crystal's structure or ground state is in some doubt; see the notes after the results.", "values": {"sites": {"Os": {"isomer_shift_mm_per_s": 1.34, "quadrupole_coupling_mm_per_s": -2.51, "Vzz_1e21_V_per_m2": -3.52, "asymmetry": 0, "Vzz_axis": "along c"}}}, "structure": {"cell": {"a": 5.671, "c": 5.562}, "sites": [["Os", "1a", 0, 0, 0], ["Tc", "2d", "1/3", "2/3", 0.299], ["O", "2d", "1/3", "2/3", 0.6053], ["O", "6i", 0.1639, 0.8361, 0.1976]], "relaxed_in": "r²SCAN+rVV10", "starting_structure": "a calculated one from the Alexandria database"}, "ground_state": {"method": "r²SCAN+rVV10", "program": "dft", "energy_above_hull_meV_per_atom": 92, "magnetic_order": "none"}, "notes_on_the_results": {"notes": ["By Löwdin's projections in the DFT code, Os's d orbitals hold 6.09 electrons, and dxy + dx²−y² − (dxz + dyz)/2 − dz² is −0.13, with z along the axis of Vzz. These counts move charge from anions to cations, so they compare only between sites with like neighbours, and to about 0.03 electron. A positive imbalance makes Vzz more positive, but uneven p orbitals, which aren't counted, often outweigh it.", "The remaining notes are on the crystal's structure and ground state.", "In r²SCAN+rVV10, a gap as narrow as this crystal's is often half the real one, or less."]}, "run_times": {"this_property": ["r²SCAN+rVV10 single point with electric field gradients (11 atoms, 336 k-points): 20 s on 4 vCPUs (Intel Xeon).", "r²SCAN+rVV10 single point (11 atoms, 336 k-points): 16 s on 4 vCPUs (Intel Xeon).", "Together these used 2.4 vCPU-minutes."]}}